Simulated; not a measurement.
{"series": "Capture at the (+2/+1) level of defects on a site of Si in silicon", "what_changes": "the atom that is put in", "about": "These values are gathered from the members' own records, and the series may have further members that aren't given here. A pair of members is compared in the methods that have both. The methods disagree on it if two put it in opposite orders, each by more than any stated margin, and it's otherwise too close to tell if one is within that margin. Signs are counted likewise. A percentage is null where the mean size is within the margin. Agreement between methods doesn't show that they're right.", "quantities": [{"quantity": "the level above the valence band, in eV", "methods_and_checks": ["DFT, in supercells of 120 to 224 sites, with the screened hybrid HSE06, r²SCAN with 1/ε∞ of exact exchange (DD-r²SCAN), the middle-range hybrid HISS and plain r²SCAN. Each has its own band edges and its own curves, along the line between the two charges' minima. A small v is a vacancy. HSE06's levels passed their lab check, missing 55 measured ones, mostly in Si, Ge and GaN, by 0.13 eV on average (10% of the gap), while HISS's and r²SCAN's failed it. HSE06's differences within a host missed by 0.14 eV, nearly their own mean size, its only three in oxides were about 0.4 eV too shallow, and no gate oxide or silicon nitride was checked."], "members": [{"member": "v_Si", "note": "It's outside the gap in r²SCAN.", "HSE06": 0.08, "DD-r²SCAN": 0.03, "HISS": 0.17, "r²SCAN": -0.12}, {"member": "S_Si", "HSE06": 0.53, "DD-r²SCAN": 0.46, "HISS": 0.8, "r²SCAN": 0.21}, {"member": "Cl_Si", "note": "Its own record has further notes. It's outside the gap in r²SCAN.", "HSE06": 0.17, "DD-r²SCAN": 0.09, "r²SCAN": -0.06}, {"member": "Se_Si", "HSE06": 0.53, "DD-r²SCAN": 0.46, "HISS": 0.8, "r²SCAN": 0.21}, {"member": "Pd_Si", "note": "It's outside the gap in r²SCAN.", "HSE06": 0.04, "DD-r²SCAN": 0.04, "HISS": 0.1, "r²SCAN": -0.07}, {"member": "Te_Si", "HSE06": 0.73, "DD-r²SCAN": 0.67, "HISS": 1.01, "r²SCAN": 0.39}, {"member": "Pt_Si", "note": "It's outside the gap in r²SCAN.", "HSE06": 0.04, "DD-r²SCAN": 0.04, "HISS": 0.09, "r²SCAN": -0.06}], "agreement": {"margin": 0.03, "all methods": {"on_each_member's_sign": {"agree": 3, "disagree": 4}, "on_each_pair's_order": {"agree": 15, "disagree": 2, "too_close_to_tell": 4}}, "DD-r²SCAN against HSE06": {"on_each_member's_sign": {"agree": 6, "disagree": 0, "too_close_to_tell": 1}, "on_each_pair's_order": {"agree": 17, "disagree": 0, "too_close_to_tell": 4}, "mean_difference": -0.0471, "mean_absolute_difference_as_percent_of_the_mean_size": 15.6, "mean_absolute_difference_in_changes_between_members_as_percent_of_their_mean_size": 11.4}, "r²SCAN against HSE06": {"on_each_member's_sign": {"agree": 3, "disagree": 4}, "on_each_pair's_order": {"agree": 15, "disagree": 2, "too_close_to_tell": 4}, "mean_difference": -0.231, "mean_absolute_difference_as_percent_of_the_mean_size": 76.4, "mean_absolute_difference_in_changes_between_members_as_percent_of_their_mean_size": 36.0}, "HISS against HSE06": {"on_each_member's_sign": {"agree": 6, "disagree": 0}, "on_each_pair's_order": {"agree": 13, "disagree": 0, "too_close_to_tell": 2}, "mean_difference": 0.17, "mean_absolute_difference_as_percent_of_the_mean_size": 52.3, "mean_absolute_difference_in_changes_between_members_as_percent_of_their_mean_size": 36.5}}}, {"quantity": "the mean of the two charges' relaxation energies, in eV", "methods_and_checks": ["DFT, in supercells of 120 to 224 sites, with the screened hybrid HSE06, r²SCAN with 1/ε∞ of exact exchange (DD-r²SCAN), the middle-range hybrid HISS and plain r²SCAN. Each has its own band edges and its own curves, along the line between the two charges' minima. A small v is a vacancy. These missed their lab check: 20 in HSE06, mostly in GaN, were too large by 0.17 eV on average (53% of their mean), as an offset and not a factor, though changes within a host were good to 28%."], "members": [{"member": "v_Si", "HSE06": 0.12, "DD-r²SCAN": 0.09, "HISS": 0.1, "r²SCAN": 0.07}, {"member": "S_Si", "HSE06": 0.03, "DD-r²SCAN": 0.03, "HISS": 0.03, "r²SCAN": 0.03}, {"member": "Cl_Si", "note": "Its own record has further notes.", "HSE06": 0.08, "DD-r²SCAN": 0.08, "r²SCAN": 0.05}, {"member": "Se_Si", "HSE06": 0.03, "DD-r²SCAN": 0.03, "HISS": 0.03, "r²SCAN": 0.03}, {"member": "Pd_Si", "HSE06": 0.13, "DD-r²SCAN": 0.12, "HISS": 0.15, "r²SCAN": 0.07}, {"member": "Te_Si", "HSE06": 0.03, "DD-r²SCAN": 0.03, "HISS": 0.03, "r²SCAN": 0.02}, {"member": "Pt_Si", "HSE06": 0.13, "DD-r²SCAN": 0.12, "HISS": 0.15, "r²SCAN": 0.07}], "agreement": {"margin": 0.03, "all methods": {"on_each_member's_sign": {"agree": 4, "disagree": 0, "too_close_to_tell": 3}, "on_each_pair's_order": {"agree": 9, "disagree": 0, "too_close_to_tell": 12}}, "DD-r²SCAN against HSE06": {"on_each_member's_sign": {"agree": 4, "disagree": 0, "too_close_to_tell": 3}, "on_each_pair's_order": {"agree": 14, "disagree": 0, "too_close_to_tell": 7}, "mean_difference": -0.00714, "mean_absolute_difference_as_percent_of_the_mean_size": 9.1, "mean_absolute_difference_in_changes_between_members_as_percent_of_their_mean_size": 20.3}, "r²SCAN against HSE06": {"on_each_member's_sign": {"agree": 4, "disagree": 0, "too_close_to_tell": 3}, "on_each_pair's_order": {"agree": 9, "disagree": 0, "too_close_to_tell": 12}, "mean_difference": -0.03, "mean_absolute_difference_as_percent_of_the_mean_size": 38.2, "mean_absolute_difference_in_changes_between_members_as_percent_of_their_mean_size": 57.6}, "HISS against HSE06": {"on_each_member's_sign": {"agree": 3, "disagree": 0, "too_close_to_tell": 3}, "on_each_pair's_order": {"agree": 9, "disagree": 0, "too_close_to_tell": 6}, "mean_difference": 0.00333, "mean_absolute_difference_as_percent_of_the_mean_size": 12.8, "mean_absolute_difference_in_changes_between_members_as_percent_of_their_mean_size": 29.2}}}, {"quantity": "the classical barrier to capturing an electron, in eV, where the level is in the gap and the curves give one under 2.5", "methods_and_checks": ["DFT, in supercells of 120 to 224 sites, with the screened hybrid HSE06, r²SCAN with 1/ε∞ of exact exchange (DD-r²SCAN), the middle-range hybrid HISS and plain r²SCAN. Each has its own band edges and its own curves, along the line between the two charges' minima. A small v is a vacancy. These missed their lab check: half of 16 in HSE06 were 0.12 to 2.3 eV where the measured activation energy is under 0.09, so a high one doesn't show that the real capture is slow."], "members": [{"member": "v_Si", "note": "HSE06's rests on an extended curve."}, {"member": "S_Si", "note": "HSE06's is over 2.5."}, {"member": "Cl_Si", "note": "Its own record has further notes. HSE06's is not found, as the level stops moving."}, {"member": "Se_Si", "note": "HSE06's is over 2.5."}, {"member": "Pd_Si", "note": "HSE06's and DD-r²SCAN's rest on an extended curve."}, {"member": "Te_Si", "note": "HSE06's rests on an extended curve."}, {"member": "Pt_Si", "note": "HSE06's, DD-r²SCAN's and HISS's rest on an extended curve."}]}, {"quantity": "the classical barrier to capturing a hole, in eV, where the level is in the gap and the curves give one under 2.5", "methods_and_checks": ["DFT, in supercells of 120 to 224 sites, with the screened hybrid HSE06, r²SCAN with 1/ε∞ of exact exchange (DD-r²SCAN), the middle-range hybrid HISS and plain r²SCAN. Each has its own band edges and its own curves, along the line between the two charges' minima. A small v is a vacancy. These missed their lab check: half of 16 in HSE06 were 0.12 to 2.3 eV where the measured activation energy is under 0.09, so a high one doesn't show that the real capture is slow."], "members": [{"member": "v_Si", "HSE06": 0.0, "DD-r²SCAN": 0.01, "HISS": 0.01}, {"member": "S_Si", "note": "HSE06's is over 2.5."}, {"member": "Cl_Si", "note": "Its own record has further notes.", "HSE06": 0.02, "DD-r²SCAN": 0.0}, {"member": "Se_Si", "note": "HSE06's is over 2.5."}, {"member": "Pd_Si", "HSE06": 0.02, "DD-r²SCAN": 0.02, "HISS": 0.0}, {"member": "Te_Si", "note": "HSE06's is over 2.5.", "r²SCAN": 1.06}, {"member": "Pt_Si", "HSE06": 0.02, "DD-r²SCAN": 0.01, "HISS": 0.01}]}]}